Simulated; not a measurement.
{"formula": "RbNaS", "space_group": "P4/nmm", "property": "infrared spectrum", "method": {"name": "r²SCAN+rVV10, from the harmonic vibrations at Γ and the Born charges, with the response to a field in r²SCAN", "program": "dft", "known_error": "In our tests of r²SCAN on 200 measured infrared and Raman lines of 41 crystals, half of the frequencies were within 1.6% and nine in ten within 7%, soft ones worst, but no intensity was compared with a measurement."}, "notes": ["By symmetry, the optical modes are 2A1g + B1g + 3Eg, seen in Raman spectra alone; and 2A2u + 2Eu, seen in infrared spectra alone.", "Only a few kinds of bond are examined in naming a mode's motion, so it may also stretch others.", "The lines are at their harmonic, transverse frequencies. Stability away from Γ wasn't calculated. Intensities are areas, averaged over directions and for a mole of the formula as it's written. A relative one has the largest as 100, and is null where symmetry forbids the line. Brackets give the direction of the field that is absorbed. Only the main shares of the kinetic energy are given.", "The remaining notes are on the crystal's structure and ground state.", "The gap in r²SCAN+rVV10 is typically 20 to 30% too narrow, by our tests."], "caution": "The crystal's structure or ground state is in some doubt; see the notes after the results.", "values": {"infrared_active_lines": 4, "strongest_line_cm-1": 204, "its_intensity_km_per_mol": 309, "total_intensity_km_per_mol": 524, "highest_polar_longitudinal_frequency_cm-1": 279, "lines": [{"frequency_cm-1": 67, "symmetry": "Eg", "relative_intensity": null, "raman_active": true, "kinetic_energy": "Rb 98%"}, {"frequency_cm-1": 89, "symmetry": "Eu (⊥ c)", "relative_intensity": 16, "raman_active": false, "kinetic_energy": "Rb 39%, Na 31%, S 30%"}, {"frequency_cm-1": 89, "symmetry": "A1g", "relative_intensity": null, "raman_active": true, "kinetic_energy": "Rb 100%"}, {"frequency_cm-1": 126, "symmetry": "A2u (∥ c)", "relative_intensity": 20, "raman_active": false, "kinetic_energy": "S 48%, Rb 38%"}, {"frequency_cm-1": 147, "symmetry": "Eg", "relative_intensity": null, "raman_active": true, "kinetic_energy": "S 77%, Na 22%"}, {"frequency_cm-1": 162, "symmetry": "B1g", "relative_intensity": null, "raman_active": true, "kinetic_energy": "Na 100%", "motion": "stretches Na–S"}, {"frequency_cm-1": 200, "symmetry": "A1g", "relative_intensity": null, "raman_active": true, "kinetic_energy": "S 100%"}, {"frequency_cm-1": 204, "symmetry": "Eu (⊥ c)", "relative_intensity": 100, "raman_active": false, "kinetic_energy": "Na 53%, S 47%", "motion": "stretches Na–S"}, {"frequency_cm-1": 225, "symmetry": "Eg", "relative_intensity": null, "raman_active": true, "kinetic_energy": "Na 78%, S 21%", "motion": "stretches Na–S"}, {"frequency_cm-1": 234, "symmetry": "A2u (∥ c)", "relative_intensity": 33, "raman_active": false, "kinetic_energy": "Na 69%, S 30%", "motion": "stretches Na–S"}]}, "structure": {"origin_choice": 2, "cell": {"a": 4.664, "c": 7.508}, "sites": [["Rb", "2c", 0.25, 0.25, 0.3509], ["Na", "2a", 0.75, 0.25, 0], ["S", "2c", 0.25, 0.25, 0.7943]], "relaxed_in": "r²SCAN+rVV10", "starting_structure": "a measured one from the Crystallography Open Database"}, "ground_state": {"method": "r²SCAN+rVV10", "program": "dft", "energy_above_hull_meV_per_atom": 0, "magnetic_order": "none"}, "notes_on_the_results": {"notes": ["The Born charges, as means over directions and each element's atoms, are 1.11 for Rb, 0.92 for Na and −2.03 for S.", "The remaining notes are on the crystal's structure and ground state.", "Learned potentials relaxed some other structures of this formula and put them higher, and DFT didn't calculate them, so one may still be lower."]}, "run_times": {"this_property": ["r²SCAN+rVV10 finite-difference Γ-point phonons with their ground state (6 atoms, 75 k-points): 38 s on 4 vCPUs (Intel Xeon Platinum 8375C).", "r²SCAN DFPT permittivity and Born charges with their ground state (6 atoms, 75 k-points, further k-points of its own for the field's response): 13 s on 4 vCPUs (AMD EPYC).", "Together these used 3.4 vCPU-minutes."]}}